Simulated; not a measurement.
{"formula": "Cr2Mn4Ga3N3", "space_group": "C2/c", "property": "altermagnetism and spin splitting", "method": {"name": "r²SCAN", "program": "dft", "known_error": "Its classing of a given order agreed with a second analysis for all 137 antiferromagnets in our tests, so it is as sure as the calculated order and structure."}, "notes": ["The remaining notes are on the crystal's structure and ground state.", "r²SCAN can give a metal moments that are too large, or that the real one lacks, and can choose the wrong order.", "r²SCAN's large moments on Mn made several metals' volumes over 5% too large in our tests."], "structure": {"cell": {"a": 8.773, "b": 5.099, "c": 13.223, "beta": 102.75}, "sites": [["Cr", "8f", 0.0544, 0.0844, 0.9101], ["Mn", "8f", 0.1132, 0.4192, 0.0894], ["Mn", "8f", 0.2189, 0.4149, 0.4104], ["Ga", "4e", 0, 0.5779, 0.25], ["Ga", "8f", 0.1694, 0.0861, 0.2496], ["N", "4c", 0.25, 0.25, 0], ["N", "8f", 0.0805, 0.2411, 0.5001]], "relaxed_in": "r²SCAN", "starting_structure": "a calculated one from the Open Quantum Materials Database"}, "values": {"is_altermagnet": false, "largest_spin_moment_within_a_sphere_μB": 3.23, "best_other_order_less_best_altermagnet_meV_per_magnetic_atom": -120}, "ground_state": {"method": "r²SCAN", "program": "dft", "energy_above_hull_meV_per_atom": 60, "magnetic_order": "antiferromagnetic"}, "notes_on_the_results": {"notes": ["In the calculated order, spins are opposed in all of the Mn1–Mn1 pairs at 2.85 Å and in all of the Mn1–Mn2 pairs at 2.85 Å. An element's sites are numbered as they come in the structure. The real crystal's pattern can be another.", "It isn't an altermagnet, since an inversion takes one spin's atoms to the other's, which makes the two spins' bands the same at every k-point. Of the orders that were searched, the best altermagnet lies 120 meV per Cr or Mn atom higher. That compares the best order of each sort on the structure and k-points of the search's rougher runs, and so leaves out what each gains by relaxing. The two oppose about the same shares of the near pairs of spins, so a list of orders by those shares may show them as one."]}}